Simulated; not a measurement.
{"formula": "CaAl2Si2", "space_group": "P6_3/mmc", "property": "plasma frequency and Fermi velocity", "method": {"name": "r²SCAN", "program": "The DFT code and BoltzTraP2 26.3.1", "known_error": "In our tests on 28 metals, its plasma frequencies missed the measured ones by 13% in the median and were mostly too high, most of all in the magnets Fe and FeSn, at 1.7 and 2.6 times the measured."}, "notes": ["BoltzTraP2 interpolated the bands from 90 irreducible k-points. The sums over the Fermi surface are at 300 K, without spin–orbit coupling. The plasma frequency is Drude's, unscreened. All electrons are taken to have one mean free path λ, which isn't calculated. Correlations that make electrons heavier are left out."], "values": {"plasma_frequency_eV": 2.06, "rms_fermi_velocity_1e5_m_per_s": 4.78, "resistivity_times_mean_free_path_1e-16_ohm_m2": 59.7, "lowest_plasma_frequency_eV": 1.95, "highest_plasma_frequency_eV": 2.27, "resistivity_times_mean_free_path_along_best_axis_1e-16_ohm_m2": 48.9, "resistivity_times_mean_free_path_along_worst_axis_1e-16_ohm_m2": 67.0}, "structure": {"cell": {"a": 4.141, "c": 14.238}, "sites": [["Ca", "2b", 0, 0, 0.25], ["Al", "4f", "1/3", "2/3", 0.065], ["Si", "4f", "1/3", "2/3", 0.6161]], "relaxed_in": "r²SCAN", "starting_structure": "a calculated one from the Alexandria database"}, "ground_state": {"method": "r²SCAN", "program": "dft", "energy_above_hull_meV_per_atom": 35, "magnetic_order": "none"}, "notes_on_the_results": {"notes": ["The plasma frequency is 1.95 eV in the ab plane and 2.27 along c, with a root mean square of 2.06. On their own k-mesh, these sums have 0.15 states per eV and atom at the Fermi level.", "The resistivity times λ is 67.0 × 10⁻¹⁶ Ω m² in the ab plane and 48.9 along c, with a harmonic mean of 59.7.", "The remaining notes are on the crystal's structure and ground state.", "The crystal lies 35 meV per atom above another structure of this formula, a measured one (COD 1529999) in space group P-3m1."]}, "run_times": {"this_property": ["r²SCAN single point with band energies (10 atoms, 300 k-points, bands at 48 k-points): 9 s on 4 vCPUs (AMD EPYC).", "r²SCAN single point with band energies, 2 runs (10 atoms, 300 k-points): 6 s (bands at 90 k-points) and 10 s (bands at 320 k-points) on 16 vCPUs (AMD EPYC).", "BoltzTraP2, band interpolation and Boltzmann transport, 2 runs (10 atoms, 7 bands): 6 s (48 irreducible k-points) and 6 s (90 irreducible k-points) on 4 vCPUs (AMD EPYC).", "Together these used 5.7 vCPU-minutes."]}}